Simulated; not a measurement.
{"formula": "Mn2Ge3O8", "space_group": "C2/m", "property": "lattice thermal conductivity", "of": {"temperature_K": 300}, "method": {"name": "the phonons' Boltzmann equation with three-phonon, four-phonon and isotope scattering but none by spins, and wave-like tunnelling between branches, on forces from r²SCAN+U", "program": "The DFT code, phono3py 4.13 and FourPhonon 1.3, with our own scripts for the force constants", "known_error": "In our test of r²SCAN near 300 K on 44 crystals that are bonded in three dimensions, it lay typically 13% above single crystals' measured values and 50% above polycrystals', and one in ten was off by a factor of 2. None of those was a metal or a magnet, or held hydrogen."}, "notes": ["The conductivity is a mean over directions, for the perfect lattice as it is at 0 K, whether or not that survives to this temperature.", "The force constants were fitted to the forces in 54 randomly displaced supercells, with Born charges found by perturbation theory with PBEsol+U, on the crystal as relaxed in that, with a U of 3.9 eV on Mn.", "The forces are those of the antiferromagnetic state that was calculated, at 0 K. Heat that the spins carry is left out, and so is their scattering of phonons. That scattering would lower the lattice's part, above all where the spins are disordered. In our test at 300 K, MnF₂, MnO and MnTe, and NiO and Fe₂O₃ with a U, came out at 0.7 to 1.4 times their measured conductivities, but Cr₂O₃ at 3.4 times.", "The strongest bonds set the cubic forces' share, which says little of a loosely held atom.", "The carriers' medians are weighted by the heat that each mode carries, and that of the free path needn't be the product of the other two. These medians follow whichever modes still carry the heat, so more scattering can raise them.", "Branches are counted from the lowest at each wavevector.", "The phonons' mesh has 630 wavevectors, and a listed mode's share of the heat is that of all its equivalent wavevectors together. The modes nearest Γ also stand for the longer waves that the mesh misses, so their shares, and those of the lowest frequencies, depend on the mesh.", "Tunnelling between branches is in the conductivity, and is left out of the shares of the heat and of the medians.", "The crystal is taken as perfectly ordered, and any mixing of its elements on one kind of site, as in a solid solution, would usually lower the conductivity, and greatly if their masses differ widely.", "An element's sites are numbered in the order in which the structure lists them.", "The heat capacity and the diffusivity too are the vibrations' alone.", "Wavevectors q are in the reciprocal axes of the conventional cell.", "The remaining notes are on the crystal's structure and ground state.", "In our tests on oxides of divalent Mn or Ni, the gap in r²SCAN with a U was mostly too narrow, by up to 1.8 eV.", "r²SCAN+U can choose the wrong magnetic order, or give one to a crystal that really has none."], "structure": {"cell": {"a": 10.498, "b": 5.771, "c": 4.881, "beta": 109.36}, "sites": [["Mn", "4i", 0.2809, 0, 0.8461], ["Ge", "2a", 0, 0, 0], ["Ge", "4h", 0, 0.2629, 0.5], ["O", "4i", 0.1007, 0, 0.4046], ["O", "4i", 0.3935, 0, 0.5618], ["O", "8j", 0.1067, 0.2236, 0.8926]], "relaxed_in": "r²SCAN+U (U = 1.7 eV on Mn)", "starting_structure": "a calculated one from the Alexandria database"}, "values": {"conductivity_W_per_m_K": 11, "conductivity_by_axis_W_per_m_K": {"a": 9.5, "b": 11, "c": 14}, "principal_conductivities_W_per_m_K": [8.4, 11, 14], "isotopically_pure_conductivity_W_per_m_K": 11, "conductivity_in_100_nm_grains_W_per_m_K": 6.7, "conductivity_by_axis_within_one_100_nm_grain_W_per_m_K": {"a": 5.3, "b": 7.3, "c": 8.1}, "frequency_below_which_heat_is_carried_in_100_nm_grains_cm-1": {"50%": 95, "90%": 253}, "percent_of_heat_by_the_lowest_three_branches_in_100_nm_grains": 76, "lattice_thermal_diffusivity_mm2_per_s": 3.9, "isochoric_heat_capacity_MJ_per_m3_K": 2.82, "heat_carriers": {"median_free_path_nm": 50, "median_speed_km_per_s": 4.1, "median_lifetime_ps": 12, "percent_of_heat_capacity_that_carries_half_the_heat": 0.72}, "frequency_below_which_heat_is_carried_cm-1": {"50%": 77, "90%": 183}, "percent_of_heat_by_frequency_cm-1": {"0 to 50": 23, "50 to 100": 47, "100 to 150": 17, "150 to 200": 4, "200 to 250": 2, "250 to 300": 2, "over 300": 5}, "percent_of_heat_by_branch": {"1": 21, "2": 35, "3": 30, "4": 2, "5": 1, "6": 1, "7 to 39": 11}, "modes_that_carry_the_most_heat": [{"branch": 3, "at": "q = (0, 0, 1/9)", "equivalent_wavevectors": 2, "frequency_cm-1": 59, "speed_km_per_s": 7.6, "lifetime_ps": 44, "percent_of_heat": 4.2}, {"branch": 3, "at": "q = (1/5, 0, 0)", "equivalent_wavevectors": 2, "frequency_cm-1": 47, "speed_km_per_s": 6.9, "lifetime_ps": 55, "percent_of_heat": 3.5}, {"branch": 2, "at": "q = (1/5, 0, −1/9)", "equivalent_wavevectors": 2, "frequency_cm-1": 32, "speed_km_per_s": 4.0, "lifetime_ps": 120, "percent_of_heat": 3.1}, {"branch": 3, "at": "q = (1/5, 1/7, −1/9)", "equivalent_wavevectors": 4, "frequency_cm-1": 86, "speed_km_per_s": 7.1, "lifetime_ps": 19, "percent_of_heat": 2.8}, {"branch": 2, "at": "q = (1/5, 1/7, 0)", "equivalent_wavevectors": 4, "frequency_cm-1": 45, "speed_km_per_s": 4.8, "lifetime_ps": 39, "percent_of_heat": 2.6}, {"branch": 3, "at": "q = (0, 1/7, 0)", "equivalent_wavevectors": 2, "frequency_cm-1": 63, "speed_km_per_s": 7.4, "lifetime_ps": 25, "percent_of_heat": 2.5}, {"branch": 1, "at": "q = (1/5, 0, −1/9)", "equivalent_wavevectors": 2, "frequency_cm-1": 31, "speed_km_per_s": 5.1, "lifetime_ps": 51, "percent_of_heat": 2.1}, {"branch": 3, "at": "q = (0, 1/7, 1/9)", "equivalent_wavevectors": 4, "frequency_cm-1": 86, "speed_km_per_s": 7.2, "lifetime_ps": 14, "percent_of_heat": 2.1}], "heat_capacity_weighted_anharmonic_linewidth_percent_of_frequency": 1.7, "cubic_forces_at_classical_thermal_displacements_percent_of_harmonic": 13, "four_phonon_percent_of_heat_carrying_phonons_scattering": 4, "tunnelling_percent_of_conductivity": 4}, "ground_state": {"method": "r²SCAN+U", "program": "dft", "energy_above_hull_meV_per_atom": 4, "magnetic_order": "antiferromagnetic"}, "notes_on_the_results": {"notes": ["The direction of the lowest principal value lies 8° from the normal to b and c.", "The conductivity would be 4% higher without four-phonon scattering, and unchanged in the relaxation-time approximation.", "Our own correction for the longest sound waves, which phono3py's mesh samples poorly, gives 15% of the conductivity.", "The grains' walls are taken to scatter every phonon. The conductivity in grains includes 0.42 W/(m K) of tunnelling, which was calculated again with the walls' scattering added to the modes' widths. The values by axis within one grain include tunnelling.", "Tunnelling isn't calculated again for the mean values without four-phonon scattering and with one isotope of each element, but is held at 0.42 W/(m K).", "By the fitted force constants, the lowest optical mode at Γ is 154 cm⁻¹, with 63% of its kinetic energy on Ge (63% on Ge2) and 30% on Mn; and the lowest mode of the waves that double the cell, at the zone-boundary point q = (1, 0, 0), is 52 cm⁻¹, moving the atoms mostly along c, with 58% of its kinetic energy on Ge (41% on Ge2 and 18% on Ge1), 30% on O (14% on O3) and 12% on Mn. A mode can be low because its atoms are heavy, so these shares needn't show which atom is held most loosely.", "A separate calculation of its harmonic spectrum, by frozen waves, found no imaginary mode at its own wavevectors."]}, "run_times": {"this_property": ["Drawing of randomly displaced supercells: 3 s on 4 vCPUs (Intel Xeon).", "r²SCAN+U single point, 58 runs (spin-polarised): from 15 s (78 atoms, 3 k-points) to 88 s (130 atoms, 2×2×2 k-mesh) on 16 vCPUs (AMD EPYC), summing to 36 min.", "PBEsol+U single point (26 atoms, 32 k-points, spin-polarised): 25 s on 4 vCPUs (AMD EPYC).", "PBEsol+U single point (26 atoms, 160 k-points, spin-polarised): 15 s on 16 vCPUs (AMD EPYC).", "PBEsol+U relaxation (26 atoms, 32 k-points, spin-polarised, 6 steps): 14 s on 16 vCPUs (AMD EPYC).", "PBEsol+U single point with band energies, 2 runs (26 atoms, 160 k-points, spin-polarised): 18 s (bands at 22 k-points) and 30 s (bands at 77 k-points) on 16 vCPUs (AMD EPYC).", "PBEsol+U DFPT permittivity and Born charges with their ground state (26 atoms, 64 k-points, further k-points of its own for the field's response, spin-polarised): 42 s on 16 vCPUs (AMD EPYC).", "phono3py and FourPhonon, phonon Boltzmann transport with three-phonon scattering and randomly sampled four-phonon processes, after a fit of force constants to given forces (13 atoms, 630 three-phonon q-points): 6.5 min on 16 vCPUs (AMD EPYC).", "Together these used 12 vCPU-hours."]}}